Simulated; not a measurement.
{"formula": "Sr3ZnNb2O9", "space_group": "P-3m1", "property": "shifts of the vibrations at Γ with pressure", "method": {"name": "harmonic modes at Γ, from force constants by perturbation theory in r²SCAN, in cells with 2% less and more volume, with the shape and atoms relaxed", "program": "The DFT code, with our own scripts for the modes and their slopes", "known_error": "In our tests on 14 insulators without moments, half of 62 measured slopes, all under 10 cm⁻¹ per GPa, were met within 0.4, and nine in ten within 1.1."}, "notes": ["A Grüneisen parameter is −d ln ν/d ln V, and a slope is that times the frequency over the bulk modulus, both at zero pressure and 0 K.", "A line whose frequency is imaginary or zero is given no shift.", "In our tests, two codes' Grüneisen parameters differed by up to 0.15 for lines above 170 cm⁻¹, and mostly by up to 0.4 for those from 90 to 150, and none under 90 was compared. For a line near 90 cm⁻¹ that pressure softens fast, they were −5.9 and −4.4.", "Polar modes are taken at their transverse frequencies.", "A negative frequency is an imaginary one.", "The remaining notes are on the crystal's structure and ground state.", "In a wide-gap oxide of Ti, V, Nb, Ta, Mo or W, the gap in r²SCAN is typically 0 to 15% below the measured edge of absorption, by our tests."], "caution": "Some of these results are doubtful; see the notes after them.", "values": {"highest_mode_slope_cm-1_per_GPa": null, "highest_mode_gruneisen_parameter": null, "least_gruneisen_parameter_of_modes_from_50_cm-1": null, "modes": [{"frequency_cm-1": -74, "symmetry": "A1u", "allowed_in": "neither Raman nor infrared", "gruneisen_parameter": null, "slope_cm-1_per_GPa": null, "kinetic_energy_and_motion": "O 100%"}, {"frequency_cm-1": -62, "symmetry": "A2g", "allowed_in": "neither Raman nor infrared", "gruneisen_parameter": null, "slope_cm-1_per_GPa": null, "kinetic_energy_and_motion": "O 100%"}, {"frequency_cm-1": -48, "symmetry": "Eu", "allowed_in": "infrared", "gruneisen_parameter": null, "slope_cm-1_per_GPa": null, "kinetic_energy_and_motion": "O 98%"}, {"frequency_cm-1": 58, "symmetry": "Eg", "allowed_in": "Raman", "gruneisen_parameter": null, "slope_cm-1_per_GPa": null, "kinetic_energy_and_motion": "O 86%"}, {"frequency_cm-1": 75, "symmetry": "Eu", "allowed_in": "infrared", "gruneisen_parameter": null, "slope_cm-1_per_GPa": null, "kinetic_energy_and_motion": "O 48%, Sr 48%"}, {"frequency_cm-1": 86, "symmetry": "A2u", "allowed_in": "infrared", "gruneisen_parameter": null, "slope_cm-1_per_GPa": null, "kinetic_energy_and_motion": "Sr 85%"}, {"frequency_cm-1": 90, "symmetry": "Eg", "allowed_in": "Raman", "gruneisen_parameter": null, "slope_cm-1_per_GPa": null, "kinetic_energy_and_motion": "Sr 95%"}, {"frequency_cm-1": 90, "symmetry": "A2u", "allowed_in": "infrared", "gruneisen_parameter": null, "slope_cm-1_per_GPa": null, "kinetic_energy_and_motion": "Sr 62%, O 25%"}, {"frequency_cm-1": 95, "symmetry": "A1g", "allowed_in": "Raman", "gruneisen_parameter": null, "slope_cm-1_per_GPa": null, "kinetic_energy_and_motion": "Sr 94%"}, {"frequency_cm-1": 103, "symmetry": "Eu", "allowed_in": "infrared", "gruneisen_parameter": null, "slope_cm-1_per_GPa": null, "kinetic_energy_and_motion": "Sr 95%"}, {"frequency_cm-1": 172, "symmetry": "Eu", "allowed_in": "infrared", "gruneisen_parameter": null, "slope_cm-1_per_GPa": null, "kinetic_energy_and_motion": "O 43%, Zn 36%"}, {"frequency_cm-1": 192, "symmetry": "A1u", "allowed_in": "neither Raman nor infrared", "gruneisen_parameter": null, "slope_cm-1_per_GPa": null, "kinetic_energy_and_motion": "O 100%"}, {"frequency_cm-1": 195, "symmetry": "A2u", "allowed_in": "infrared", "gruneisen_parameter": null, "slope_cm-1_per_GPa": null, "kinetic_energy_and_motion": "Zn 75%, O 20%"}, {"frequency_cm-1": 197, "symmetry": "Eu", "allowed_in": "infrared", "gruneisen_parameter": null, "slope_cm-1_per_GPa": null, "kinetic_energy_and_motion": "O 74%, Zn 25%"}, {"frequency_cm-1": 249, "symmetry": "Eu", "allowed_in": "infrared", "gruneisen_parameter": null, "slope_cm-1_per_GPa": null, "kinetic_energy_and_motion": "Nb 50%, Zn 27%, O 19%"}, {"frequency_cm-1": 277, "symmetry": "A1g", "allowed_in": "Raman", "gruneisen_parameter": null, "slope_cm-1_per_GPa": null, "kinetic_energy_and_motion": "Nb 70%, O 27%"}, {"frequency_cm-1": 285, "symmetry": "Eg", "allowed_in": "Raman", "gruneisen_parameter": null, "slope_cm-1_per_GPa": null, "kinetic_energy_and_motion": "Nb 62%, O 37%"}, {"frequency_cm-1": 292, "symmetry": "A2u", "allowed_in": "infrared", "gruneisen_parameter": null, "slope_cm-1_per_GPa": null, "kinetic_energy_and_motion": "Nb 51%, O 31%"}, {"frequency_cm-1": 373, "symmetry": "Eg", "allowed_in": "Raman", "gruneisen_parameter": null, "slope_cm-1_per_GPa": null, "kinetic_energy_and_motion": "O 83%"}, {"frequency_cm-1": 398, "symmetry": "Eu", "allowed_in": "infrared", "gruneisen_parameter": null, "slope_cm-1_per_GPa": null, "kinetic_energy_and_motion": "O 99%"}, {"frequency_cm-1": 421, "symmetry": "A2u", "allowed_in": "infrared", "gruneisen_parameter": null, "slope_cm-1_per_GPa": null, "kinetic_energy_and_motion": "O 96%"}, {"frequency_cm-1": 425, "symmetry": "A1g", "allowed_in": "Raman", "gruneisen_parameter": null, "slope_cm-1_per_GPa": null, "kinetic_energy_and_motion": "O 78%, Nb 19%"}, {"frequency_cm-1": 549, "symmetry": "Eu", "allowed_in": "infrared", "gruneisen_parameter": null, "slope_cm-1_per_GPa": null, "kinetic_energy_and_motion": "O 100%; stretches Nb–O"}, {"frequency_cm-1": 597, "symmetry": "Eg", "allowed_in": "Raman", "gruneisen_parameter": null, "slope_cm-1_per_GPa": null, "kinetic_energy_and_motion": "O 90%; stretches Nb–O"}, {"frequency_cm-1": 618, "symmetry": "A2u", "allowed_in": "infrared", "gruneisen_parameter": null, "slope_cm-1_per_GPa": null, "kinetic_energy_and_motion": "O 94%; stretches Nb–O"}, {"frequency_cm-1": 663, "symmetry": "Eu", "allowed_in": "infrared", "gruneisen_parameter": null, "slope_cm-1_per_GPa": null, "kinetic_energy_and_motion": "O 94%; stretches Nb–O"}, {"frequency_cm-1": 847, "symmetry": "A1g", "allowed_in": "Raman", "gruneisen_parameter": null, "slope_cm-1_per_GPa": null, "kinetic_energy_and_motion": "O 95%; stretches Nb–O"}, {"frequency_cm-1": 848, "symmetry": "A2u", "allowed_in": "infrared", "gruneisen_parameter": null, "slope_cm-1_per_GPa": null, "kinetic_energy_and_motion": "O 100%; stretches Nb–O"}], "bulk_modulus_GPa": 157, "percent_change_of_axes_for_1_percent_of_volume": {"a": 0.34, "c": 0.33}}, "structure": {"cell": {"a": 5.671, "c": 6.971}, "sites": [["Sr", "1a", 0, 0, 0], ["Sr", "2d", "1/3", "2/3", 0.3349], ["Zn", "1b", 0, 0, 0.5], ["Nb", "2d", "1/3", "2/3", 0.8208], ["O", "3e", 0.5, 0, 0], ["O", "6i", 0.1697, 0.8303, 0.6733]], "relaxed_in": "r²SCAN", "starting_structure": "a calculated one from the Materials Project"}, "ground_state": {"method": "r²SCAN", "program": "dft", "energy_above_hull_meV_per_atom": 0, "magnetic_order": "none"}, "notes_on_the_results": {"notes": ["An imaginary frequency means that in r²SCAN the crystal would distort along that vibration. Moving the atoms along the vibration at 74i cm⁻¹ would lower the space group to P321.", "No shift counts as a value, since the structure is unstable as calculated.", "Its harmonic spectrum, by frozen waves, has a mode of 143i cm⁻¹ at A, so the crystal may distort at 0 K, and all of this is for the undistorted structure."]}, "run_times": {"this_property": ["r²SCAN relaxation in a fixed cell, 5 runs (15 atoms, 243 k-points): from 8 s (1 step) to 20 s (6 steps) on 16 vCPUs (AMD EPYC), summing to 65 s.", "r²SCAN DFPT Γ-point phonons with their ground state, 3 runs (15 atoms, 4×4×4 k-mesh): 13 to 29 s each on 16 vCPUs, summing to 69 s.", "Together these used 36 vCPU-minutes."]}}